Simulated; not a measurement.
{"formula": "Hf6ZnAl", "space_group": "P4/mmm", "property": "Bader charges", "method": {"name": "r²SCAN, with Bader's analysis of the density", "program": "our DFT code", "known_error": "In our tests on over 100 crystals, our DFT code's and VASP's mean charges of an element differed by 0.01 e in the median, and by about 0.3 e at most, in perchlorates, where our DFT code's match a calculation with all the electrons."}, "notes": ["A Bader charge is not an oxidation state: in a salt it's usually smaller, and in an alloy it also counts how the atoms share the space.", "Our own script averages the atoms' charges, and gives any maximum of the density on a bond between two like atoms of a non-metal or metalloid to those atoms.", "Electrons between the atoms, as in an electride, count as an atom's unless the density has a maximum there.", "The values leave out spin–orbit coupling."], "structure": {"cell": {"a": 6.082, "c": 4.308}, "sites": [["Hf", "2e", 0, 0.5, 0.5], ["Hf", "4j", 0.2506, 0.2506, 0], ["Zn", "1b", 0, 0, 0.5], ["Al", "1d", 0.5, 0.5, 0.5]], "relaxed_in": "r²SCAN", "starting_structure": "a calculated one from the Alexandria database"}, "values": {"mean_charges_e": {"Hf": 0.35, "Zn": -1.15, "Al": -0.97}, "mean_basin_volumes_Å3": {"Hf": 19.6, "Zn": 20.7, "Al": 21.3}}, "ground_state": {"method": "r²SCAN", "program": "our DFT code", "energy_above_hull_meV_per_atom": 44, "magnetic_order": "none"}, "run_times": {"this_property": ["Our DFT code, r²SCAN single point with Bader charges (8 atoms, 512 k-points): 36 s on 4 vCPUs (AMD EPYC)."]}}